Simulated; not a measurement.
{"formula": "Cr3Ir5", "space_group": "Cmmm", "property": "magnetocrystalline anisotropy and orbital moments", "method": {"name": "r²SCAN with spin–orbit coupling, in the projected form, by second variation, summed by tetrahedra", "program": "dft", "known_error": "On 20 ferromagnetic metals in our tests, given their measured structures and orders, it had the measured easy direction for 16 and the anisotropy constant within a factor of two for 10, but another order can reverse its sign. r²SCAN has no unique form for spins that can tilt. On 60 random magnets with small cells, in the DFT code but with smearing, older PAW data and coarser k-meshes, the spin–orbit part in its multicollinear form, which we trust less, differed from the projected form's by a median of 21%, and had the other sign for 6. In the projected form, second variation came within 10% of self-consistent runs for 56 of the 58 of those that had both."}, "notes": ["With so heavy an element, second variation can be a third off a self-consistent result.", "The anisotropy is for 0 K, and includes the dipolar energy. We haven't tested the orbital moments against measurements.", "The remaining notes are on the crystal's structure and ground state.", "r²SCAN can give a metal moments that are too large, or that the real one lacks, and can choose the wrong order.", "r²SCAN's large moments on Cr made several metals' volumes over 5% too large in our tests."], "structure": {"cell": {"a": 7.53, "b": 7.626, "c": 3.824}, "sites": [["Cr", "2a", 0, 0, 0], ["Cr", "4j", 0, 0.2538, 0.5], ["Ir", "2b", 0.5, 0, 0], ["Ir", "4e", 0.25, 0.25, 0], ["Ir", "4h", 0.2485, 0, 0.5]], "relaxed_in": "r²SCAN", "starting_structure": "a calculated one from the Alexandria database"}, "values": {"anisotropy_constant_MJ_per_m3": 0.98, "anisotropy_energy_meV_per_magnetic_atom": 0.22, "easy_axis": "b", "hard_axis": "a", "direction_is_clear_of_the_k_point_error": true, "spin_magnetisation_T": 0.07, "orbital_moments_μB": {"spins along b": {"Cr1": 0.075, "Cr2": 0.051, "Ir1": 0.124, "Ir2": 0.063, "Ir3": 0.042}, "spins along c": {"Cr1": 0.075, "Cr2": 0.045, "Ir1": 0.118, "Ir2": 0.032, "Ir3": 0.064}}}, "ground_state": {"method": "r²SCAN", "program": "dft", "energy_above_hull_meV_per_atom": 0, "magnetic_order": "ferrimagnetic"}, "notes_on_the_results": {"notes": ["In the calculated order, spins are opposed in all of the Cr1–Cr2 pairs at 2.72 Å and in none of the Cr2–Cr2 pairs at 3.76 Å. An element's sites are numbered as they come in the structure. The real crystal's pattern can be another.", "Spin–orbit coupling is added to the collinear state by second variation. In r²SCAN the spin moments within atomic spheres are Cr1 −2.76, Cr2 2.46, Ir1 −0.55, Ir2 −0.21, Ir3 −0.21 μB. The magnetic atoms are taken to be those of Cr1 and Cr2.", "The easiest direction is b. Spins along c cost 0.223 meV per magnetic atom more, and along a, the hardest, 3.712. The barrier between the first two is K = 0.98 MJ/m³, to within about 0.13 from the k-points and how they are summed.", "In meV per magnetic atom, the energy along c less that along b is made of +0.229 from spin–orbit coupling in second variation with smearing, −0.002 from removing the smearing and −0.004 from the dipolar fields between the atoms (without a sample's shape). Half the change in each element's spin–orbit energy is Cr −0.042, Ir +0.228. That splits what two elements cause together equally between them, and would add up to the first part if second order were exact.", "Orbital moments are means over a site's atoms, projected on orthogonalised (Löwdin) atomic orbitals, in second variation, and positive where parallel to the atom's spin.", "The anisotropy field 2|K|/M would be 32.8 T and the hardness 14.80, but no field, magnetic hardness or energy product is given as a value where μ₀M is under 0.2 T.", "The dipolar part is summed over the spin density of the run without spin–orbit coupling. It leaves out each atom's field on itself, taking an atom to be all the points that lie nearest to it.", "In its projected form, r²SCAN sees the spin density only along the direction that is being tested, so a tilt of the spins away from that direction has no exchange field.", "The finest k-mesh has 11,664 points. The directions' energies are summed on it by tetrahedra, which have no smearing but converge more slowly with the k-mesh. The density, the spin and orbital moments and the elements' shares have a Gaussian smearing of 0.1 eV. The PAW data and the cutoff, of 627 eV, are the defaults of the DFT code."]}, "run_times": {"this_property": ["r²SCAN single point (8 atoms, 432 k-points, spin-polarised): 69 s on 4 vCPUs (Intel Xeon).", "NumPy and SciPy, dipolar sum over the spin density: 8 s on 4 vCPUs (Intel Xeon).", "r²SCAN single point with force-theorem magnetic anisotropy, continued from the converged state, 2 runs (8 atoms, 432 k-points, spin-polarised): 12 min (3,456-point k-mesh for the non-self-consistent bands) and 24 min (11,664-point k-mesh for the non-self-consistent bands) on 4 vCPUs (Intel Xeon).", "Together these used 2.5 vCPU-hours."]}}